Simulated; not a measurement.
{"formula": "Cs2Am(AsO4)2", "space_group": "I4_1/amd", "property": "magnetic ground state among collinear orders", "method": {"name": "r²SCAN", "program": "dft", "known_error": "On compounds of Ce, Yb and the actinides in our tests, it told rightly whether a magnet has a net moment or is an antiferromagnet in 29 of 41, and gave moments to 30 of 43 that have no magnetic order."}, "notes": ["The moments are spins alone, and a site's is that within a sphere whose radius is about 0.4 of its atom's shortest bond.", "A label such as O2 counts that element's sites, in the structure's order.", "The values with spin–orbit coupling rest on a further run, with no atom moved and the spins started along c. All the others leave it out.", "Nearly all the compounds of Am from which the hull is built are copies of like elements' compounds, so a missing competing phase is likelier than usual.", "A partly filled 5f shell has several states in r²SCAN, and a calculation can end in one that is up to 0.1 eV per atom above the lowest, with another gap and another ranking of the magnetic orders. In our tests against measurement, r²SCAN bound trivalent americium too weakly, by about 0.8 eV for each Am atom, and tetravalent by 0.4. So it can make americium divalent where it really isn't.", "The moments on americium are the spins alone, without the orbital moment, which opposes the spin and is usually as large or larger. The real moments on americium, and their order, may be quite different, or they may vanish.", "r²SCAN puts the filled 5f levels of americium too high and the empty ones too low, so the real gap may be much wider than r²SCAN's, as it was by 1.5 to 2 eV in our tests of three dioxides."], "caution": "Some of these results are doubtful; see the notes after them.", "structure": {"origin_choice": 2, "cell": {"a": 7.275, "c": 18.098}, "sites": [["Cs", "8c", 0, 0, 0], ["Am", "4b", 0, 0.25, 0.375], ["As", "8e", 0, 0.25, 0.198], ["O", "16h", 0, 0.0649, 0.6083], ["O", "16h", 0, 0.0734, 0.2585]], "relaxed_in": "r²SCAN", "starting_structure": "a guess, made by putting other elements into another crystal's structure, with its cell estimated from like compounds, by learned potentials and a fit to DFT's volumes"}, "values": {"magnetic_order": "ferromagnetic", "kind_of_order_is_decided_in_this_method": true, "net_moment_μB_per_formula_unit": 5.0, "magnetisation_T": 0.24, "site_moments_μB": {"Am": 4.75, "O2": -0.03}, "with_spin_orbit": {"sizes_of_spin_moments_μB": {"Am": 4.54}, "net_spin_moment_μB_per_formula_unit": 4.83}, "without_it_on_the_same_k_points": {"sizes_of_spin_moments_μB": {"Am": 4.75}, "net_spin_moment_μB_per_formula_unit": 5.0}, "list_of_orders": [{"order": "parallel spins", "energy_meV_per_magnetic_atom": 0}, {"order": "spins opposed in half of the Am–Am pairs at 5.81 Å and none at 7.27 Å", "energy_meV_per_magnetic_atom": 2.4}, {"order": "spins opposed in 1/4 of the Am–Am pairs at 5.81 Å and half at 7.27 Å", "energy_meV_per_magnetic_atom": 3.5}, {"order": "spins opposed in all of the Am–Am pairs at 5.81 Å and none at 7.27 Å", "energy_meV_per_magnetic_atom": 5.2}]}, "ground_state": {"method": "r²SCAN", "program": "dft", "energy_above_hull_meV_per_atom": 36}, "notes_on_the_results": {"notes": ["By their coarse meshes of k-points, the list's energies can be several meV off.", "This is the lowest state found from six collinear starts. The list's distances and energies, per Am, are from rougher runs with fewer k-points, on the structure relaxed from parallel spins. With the full k-points, and relaxed only where that promised a gain, the best other state lies 2.6 meV per Am higher. The list leaves out further states, from +5.6 up."]}}